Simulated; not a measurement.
{"formula": "Ag2Cd3P10", "space_group": "R3m", "property": "point defect", "of": {"defect": "C on P's site", "site": ["P", "3a", 0, 0, 0.5343]}, "method": {"name": "r²SCAN supercell at one k-point, searched from several starting structures in PBEsol, corrected for its size, and set against HSE06's band edges", "program": "VASP 6.6.1, with our DFT code for the band edges and the permittivity, and pydefect 0.10.1 for the correction", "known_error": "Twenty-four acceptors' levels were 0.26 eV from measured ones on average, and mostly too deep; formation energies were 0.5 eV off for Schottky and Frenkel pairs, nearly all in halides, and a like calculation of neutral oxygen vacancies was 0.8 eV off."}, "notes": ["The remaining notes are on the crystal's structure and ground state.", "The gap in r²SCAN is typically 20 to 30% too narrow, by our tests."], "caution": "Some of these results are doubtful; see the notes after them.", "structure": {"cell": {"a": 7.642, "c": 18.471}, "sites": [["Ag", "3a", 0, 0, 0], ["Ag", "3a", 0, 0, 0.4004], ["Cd", "9b", 0.1288, 0.8712, 0.8713], ["P", "3a", 0, 0, 0.5343], ["P", "9b", 0.1598, 0.8402, 0.7293], ["P", "9b", 0.1773, 0.8227, 0.2408], ["P", "9b", 0.1782, 0.8218, 0.3592]], "relaxed_in": "r²SCAN", "starting_structure": "a guess, made by putting other elements into another crystal's structure, and relaxing or resizing it with learned potentials"}, "values": {"host_band_gap_eV": 1.53, "stable_charges": [0, -1], "transition_levels": [{"charges": "0/-1", "above_valence_band_eV": 0.19, "below_conduction_band_eV": 1.33, "kind": "probably a shallow acceptor"}], "formation_energy_with_fermi_level_at_valence_band_top_eV": {"+1": 2.46, "0": 2.4, "-1": 2.59}, "formation_energy_with_fermi_level_in_mid_gap_eV": 1.82, "growth_for_these_energies": {"favours_the_defect": "most", "chemical_potentials_from_elements_at_0_K_eV": {"C": 0.0, "P": -0.13}, "in_equilibrium_with": ["elemental Ag", "elemental C", "solid CdP₂ from the Materials Project"]}, "unpaired_electrons": {"0": 1, "-1": 0}}, "ground_state": {"method": "r²SCAN", "program": "our DFT code", "energy_above_hull_meV_per_atom": 0, "magnetic_order": "none"}, "notes_on_the_results": {"notes": ["Charges from +1 to −1 were calculated, in a supercell of 60 atoms whose images lie 10.8 Å apart. There, at one mean-value k-point, away from Γ, VASP relaxed twelve defect structures with PBEsol, and then, with r²SCAN, the best at each charge that the defect held. A relaxation stops, often at its first step in the second functional, once it is predicted to gain under 4 meV more in the first or 8 meV in the second, and that gain is counted. One that runs out of steps may have up to 50 meV left. The size correction (after Kumagai and Oba) uses a static permittivity of 12.7 to 12.9 by axis. Of three sites it is on the one that is lowest at a charge of −1, by 0.09 and 0.39 eV in PBEsol. Its other charges were started only there, and on another site its levels may differ. Of the four sites that P has, only three were calculated.", "Aligned by the mean electrostatic potential, HSE06's valence-band top lies 0.24 eV below r²SCAN's, and its conduction-band bottom 0.08 eV above r²SCAN's, whose gap is 1.20 eV with the supercell's settings. Unless it is said below, a deep level stays put while those edges move, so its depth changes by that edge's shift.", "No positive state was found to be stable in the gap (though the crossing (+1/0) lies only 0.07 eV inside the valence band). At a charge of 0 the hole has a wide orbital made of the band's own states, so that hole's energy is counted from the valence-band top, and moves with it from r²SCAN to HSE06.", "At a charge of −1, it has 3 P at 1.83 Å and 1 Ag at 2.36 Å, where P had 3 P at 2.19 Å and 1 Ag at 2.47 Å. At a charge of 0, with one unpaired electron, it has 3 P at 1.82 Å and 1 Ag at 2.45 Å, where P had 3 P at 2.19 Å and 1 Ag at 2.47 Å, and lies 0.3 Å off the site.", "At a charge of +1 it or the atoms near it can rearrange, but the best such structure that was found misses being stable by 0.07 eV where it comes nearest: it has 4 P at 1.86 to 1.91 Å, where P had 3 P at 2.19 Å and 1 Ag at 2.47 Å (of which 1 Ag is now 3.71 Å away), and lies 1.0 Å off the site, and one P atom has moved 0.9 Å towards the defect's site.", "The following capture's numbers are only for information, and aren't settled, since a carrier has a wide orbital, which so small a cell confines. At a charge of 0 the defect can capture an electron from the conduction-band bottom, which frees 1.34 eV. The atoms then move, by 1.1 amu^½ Å in mass-weighted distance, and give 0.11 eV to phonons, so the emission peaks at 1.23 eV. Of that relaxation, 0.03 eV is the correction for the cell's size, mostly for the ions' polarisation beyond it. The motion and its forces are only those within the cell. They relax too little within the cell for the phonons' energy to be told from noise, but by a classical estimate the band is 0.17 eV wide at half its height at 300 K. As it came, that energy is 48 meV, for a Huang–Rhys factor of 2.2, which is only for information. The two states' parabolas cross 3.6 eV up, which is the classical barrier to capture without light. Any error in HSE06's gap passes into these energies.", "The level (0/−1) is probably shallow, since nearly all of its depth is the correction for the cell's size. Only the nearest neighbours are listed, so longer bonds may be left out."]}, "run_times": {"this_property": ["Our DFT code, r²SCAN single point (15 atoms, 3×3×3 k-mesh): 4 s on 4 vCPUs (AMD EPYC).", "Our DFT code, HSE06 single point with band energies (15 atoms, 4×4×4 k-mesh, bands at 1 k-point): 99 s on 16 vCPUs (Intel Xeon).", "Our DFT code, r²SCAN single point with band energies (15 atoms, 4×4×4 k-mesh, bands at 4 k-points): 8 s on 4 vCPUs (AMD EPYC).", "Our DFT code, r²SCAN DFPT Γ-point phonons, permittivity and Born charges with their ground state (15 atoms, 4×4×4 k-mesh, further k-points of its own for the field's response): 64 s on 16 vCPUs (Intel Xeon).", "pydefect, finite-size charge corrections, 13 runs: 2 s each on 4 vCPUs, summing to 26 s.", "Its runs, timed or not, include those on the perfect crystal, and any on an element, but not those behind its hull of competing phases."]}}